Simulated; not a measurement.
{"material": "amorphous Sb₁₈Ge₁₇Te₆₅", "nominal_atomic_percent": {"Ge": 17.0, "Sb": 18.0, "Te": 65.0}, "how_its_cells_were_made": "A learned potential (a NEP) cooled 6 melts of about 100 atoms (starting temperature 1200 K) at 0.7 to 6.3 K/ps, under 0.3 GPa, and another, PET-MAD, annealed them. VASP, in r²SCAN+rVV10 without spin, then relaxed each glass's atoms and volume at 0 K. The melts were cooled under a load, which was chosen to bring six trial glasses near their measured densities. So fast a quench leaves more disorder than a real glass has, and the composition may really crystallise or unmix.", "cell": "Number 1 of 6. One cell's values scatter about the glass's.", "atoms_in_the_cell": {"Ge": 17, "Sb": 18, "Te": 65}, "structure": {"method": "A learned potential's quench, last relaxed in r²SCAN+rVV10 by our DFT code.", "cubic_cell_side_angstrom": 15.071, "positions_angstrom": {"Ge": [[4.19, 4.39, 9.62], [5.25, 12.69, 6.08], [3.03, 11.78, 2.78], [8.39, 8.0, 1.33], [2.6, 7.33, 8.17], [7.63, 6.39, 12.56], [8.99, 6.21, 14.73], [6.32, 9.39, 0.94], [11.59, 12.36, 10.26], [8.95, 4.69, 3.49], [3.96, 5.1, 5.3], [12.26, 7.0, 1.87], [8.34, 12.01, 8.11], [10.45, 5.46, 8.91], [4.42, 1.64, 11.71], [14.37, 0.38, 8.46], [6.97, 12.21, 2.76]], "Sb": [[12.95, 0.91, 4.56], [0.25, 4.78, 10.96], [8.71, 0.01, 4.65], [2.31, 7.21, 2.2], [4.09, 13.7, 13.95], [7.79, 3.29, 9.95], [11.86, 2.08, 11.28], [0.98, 13.6, 5.41], [11.49, 8.88, 8.29], [13.97, 10.28, 2.94], [5.76, 9.23, 8.46], [0.87, 9.34, 10.68], [8.23, 0.34, 12.82], [10.79, 9.46, 13.76], [0.74, 0.38, 12.56], [2.87, 13.83, 9.26], [5.42, 3.57, 2.12], [0.82, 3.53, 3.04]], "Te": [[7.59, 10.15, 6.43], [13.41, 11.14, 13.93], [4.35, 7.93, 6.32], [0.41, 1.34, 5.99], [11.34, 4.22, 4.46], [9.26, 7.72, 9.51], [5.11, 6.32, 3.0], [10.79, 1.6, 13.95], [13.2, 8.07, 4.74], [10.4, 4.55, 11.37], [6.32, 0.67, 0.73], [6.17, 6.03, 9.71], [14.6, 8.17, 1.1], [0.38, 8.65, 7.98], [14.09, 3.29, 13.0], [1.8, 4.82, 0.72], [12.66, 4.29, 1.99], [5.66, 14.15, 11.62], [12.69, 10.03, 10.73], [14.9, 7.25, 12.31], [2.94, 4.42, 11.95], [1.48, 6.25, 4.75], [13.07, 2.92, 8.48], [13.16, 13.2, 4.66], [7.07, 11.78, 0.19], [14.77, 1.11, 1.87], [8.22, 7.24, 3.94], [2.21, 4.76, 7.9], [6.04, 14.64, 3.27], [1.9, 14.41, 2.52], [7.04, 3.19, 4.52], [4.42, 8.37, 14.48], [0.37, 12.76, 8.25], [7.87, 9.0, 13.21], [0.07, 12.56, 0.75], [3.41, 2.51, 3.93], [10.86, 12.55, 7.72], [5.32, 10.23, 3.42], [12.78, 6.37, 8.22], [1.96, 12.83, 12.16], [7.98, 10.89, 10.44], [11.99, 13.93, 13.97], [10.3, 0.76, 2.42], [2.95, 1.24, 14.19], [11.59, 6.68, 14.21], [9.69, 12.48, 12.15], [3.46, 8.04, 10.51], [8.74, 3.97, 1.02], [13.23, 14.26, 10.93], [9.23, 0.7, 10.15], [6.67, 2.78, 12.99], [1.34, 10.46, 4.43], [10.63, 13.26, 1.37], [3.78, 11.24, 7.83], [1.54, 1.4, 10.01], [6.95, 14.13, 7.59], [9.16, 3.81, 7.38], [2.21, 10.79, 0.43], [10.33, 9.79, 1.48], [3.57, 14.8, 6.47], [11.7, 0.74, 7.34], [5.29, 2.12, 8.89], [5.54, 5.88, 14.22], [10.62, 8.71, 5.36], [9.21, 12.27, 4.15]]}}, "density": {"method": "The volume that VASP's r²SCAN+rVV10 gave after the learned potential's quench.", "known_error": "It was about 4% under the measured density in 32 chalcogenide glasses and films.", "g_per_cm3": 5.68}, "thermal_conductivity": {"method": "Calculated by the harmonic theory of Allen and Feldman, in r²SCAN+rVV10 without spin, by our plane-wave PAW DFT code. That relaxed the cell's atoms again at its volume, to 0.003 eV/Å, and found its force constants by perturbation theory, at 300 eV and Γ. They were interpolated to 4×4×4 wavevectors. The long-ranged forces of the Born charges are left out in this cell, where the filled and empty levels at that k-point, which may be a defect's, lie within 0.5 eV, and the levels there are smeared by 0.05 eV. A mode's diffusivity sums its couplings to the others by the heat flux, and we gave that sum's delta function a Gaussian's standard deviation of 0.28 meV, which is four spacings of the lower half of the modes. The modes have Bose–Einstein statistics, and the structure is frozen at every temperature. Anharmonicity, the long free paths of sound waves, any electrons' heat and a film's interfaces are left out.", "known_error": "It usually reads low, and it failed its check on changes. For about 35 chalcogenide glasses and films at room temperature, it gave a median of about 0.75 of the measured value, and 0.6 to 1.15 for eight in ten. Most bulk selenides read about 0.7, as did Ge₂Sb₂Te₅, the best-measured film, while one laboratory's films and two Te-rich glasses mostly read high. It followed the changes among bulk Ge–Ga–Se glasses, but among like tellurides it did worse than assuming none. Other temperatures are unchecked, and many such glasses soften or crystallise below 600 K.", "at_300_k_w_per_m_k": 0.148, "along_x_y_and_z_at_300_k_w_per_m_k": [0.173, 0.149, 0.121], "by_temperature_w_per_m_k": {"100 K": 0.139, "150 K": 0.144, "200 K": 0.146, "250 K": 0.147, "300 K": 0.148, "400 K": 0.148, "500 K": 0.148, "600 K": 0.149}}, "notes_on_the_results": {"remarks": ["3 of the 6 melts showed Bragg peaks at first, and ended amorphous only when cooled again, faster."]}, "run_times": ["r²SCAN+rVV10 relaxation, perturbation theory and Allen–Feldman sums in our DFT code (100 atoms): 3,196 s on 16 vCPUs (AMD EPYC)."]}